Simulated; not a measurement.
{"formula": "Ba3Fe2TcO9", "space_group": "P-3m1", "property": "electric field gradients and quadrupole couplings", "method": {"name": "r²SCAN+U (U = 2.5 eV on Fe)", "program": "dft", "known_error": "In our tests on 74 crystals, none a known magnet or with a U, 83 quadrupole couplings lay typically 10% from the measured ones, but small ones can be far off, and in four salts with nearly degenerate d orbitals Fe's Mössbauer splittings were mostly 1.6 to 3 times too large."}, "notes": ["The gradients are for atoms at rest. Vzz is the tensor's principal value of largest size. A coupling is the size of eQVzz/h, for the isotope's tabulated quadrupole moment Q (Stone, IAEA, INDC(NDS)-0833, 2021). A site's number counts its element's sites in the structure's order.", "The gradients are those of the magnetic state, whose order, uneven filling of the orbitals or slight distortion can give a site a gradient or an asymmetry that the structure's symmetry forbids. Where it makes a site's atoms differ, the largest is given. An NQR line leaves out the hyperfine field of that order, which would split it.", "The remaining notes are on the crystal's structure and ground state.", "r²SCAN+U can choose the wrong magnetic order, or give one to a crystal that really has none."], "caution": "Some of these results are doubtful; see the notes after them.", "values": {"sites": {"Ba1": {"Vzz_1e21_V_per_m2": 5.0, "asymmetry": 0.0, "isotope": "137Ba", "quadrupole_coupling_size_MHz": 28.5, "highest_NQR_line_MHz": 14.3}, "Ba2": {"Vzz_1e21_V_per_m2": -1.71, "asymmetry": 0.0, "isotope": "137Ba", "quadrupole_coupling_size_MHz": 9.75, "highest_NQR_line_MHz": 4.87}, "Fe": {"Vzz_1e21_V_per_m2": 1.52, "asymmetry": 0.0}, "Tc": {"Vzz_1e21_V_per_m2": null}, "O1": {"Vzz_1e21_V_per_m2": 6.57, "asymmetry": 0.02, "Vzz_axis": "towards a neighbouring Fe", "isotope": "17O", "quadrupole_coupling_size_MHz": 4.07, "highest_NQR_line_MHz": 1.22}, "O2": {"Vzz_1e21_V_per_m2": 4.51, "asymmetry": 0.07, "Vzz_axis": "towards a neighbouring Tc", "isotope": "17O", "quadrupole_coupling_size_MHz": 2.79, "highest_NQR_line_MHz": 0.836}}}, "structure": {"cell": {"a": 5.687, "c": 7.001}, "sites": [["Ba", "1a", 0, 0, 0], ["Ba", "2d", "1/3", "2/3", 0.3294], ["Fe", "2d", "1/3", "2/3", 0.8512], ["Tc", "1b", 0, 0, 0.5], ["O", "3e", 0.5, 0, 0], ["O", "6i", 0.1599, 0.8401, 0.6581]], "relaxed_in": "r²SCAN+U (U = 2.5 eV on Fe)", "starting_structure": "a calculated one from the Alexandria database"}, "ground_state": {"method": "r²SCAN+U", "program": "dft", "energy_above_hull_meV_per_atom": 0, "magnetic_order": "antiferromagnetic"}, "notes_on_the_results": {"notes": ["In 10²¹ V/m², Vzz comes out as +1.52 (asymmetry 0.00) at Tc. That isn't given as a value, since it changes much with the k-points.", "By Löwdin's projections, O1's p orbital along the axis of Vzz holds 1.62 electrons, and the two across it 1.73 each on average; O2's p orbital along the axis of Vzz holds 1.60 electrons, and the two across it 1.67 each on average. These counts move charge from anions to cations, so they compare only between sites with like neighbours, and to about 0.03 electron. In our tests an imbalance of under 0.2 electron followed the gradient poorly.", "At Ba1, Ba2 and Fe, a coarser mesh of k-points may change the gradient by up to a quarter, or by 0.04 × 10²¹ V/m² where it is small.", "The remaining notes are on the crystal's structure and ground state.", "The Tc ions lie on a symmetry axis and, by a rough count from the net moment, may have their d level partly filled. Uniform strains that split it led to no clearly lower state, but no run started from a Jahn–Teller distortion that alternates from ion to ion. So r²SCAN+U could have missed a gap that needs such a distortion, or an order of the orbitals or charges.", "The electrons with a U may settle in several states, and this is the lowest that a search found in this cell.", "The ground state's Fermi level lies about 0.2 eV above a gap of about 1.0 eV, with 2 electrons between them for every 30 atoms.", "The crystal comes out as a metal with its U, which suits insulators: a U favours moments, and an order of charges or orbitals that would open a gap can be missed."]}, "run_times": {"this_property": ["r²SCAN+U single point with electric field gradients, 2 runs (30 atoms, spin-polarised): 35 s (144 k-points) and 61 s (243 k-points) on 16 vCPUs (Intel Xeon).", "r²SCAN+U single point (30 atoms, 243 k-points, spin-polarised): 53 s on 16 vCPUs (Intel Xeon).", "Together these used 40 vCPU-minutes."]}}